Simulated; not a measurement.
{"formula": "MgAm2VO6", "space_group": "C2/m", "property": "Bader charges", "method": {"name": "r²SCAN+U (U = 1 eV on V), with Bader's analysis of the density", "program": "our DFT code", "known_error": "In our tests on over 100 crystals, our DFT code's and VASP's mean charges of an element differed by 0.01 e in the median, and by about 0.3 e at most, in perchlorates, where our DFT code's match a calculation with all the electrons."}, "notes": ["A Bader charge is not an oxidation state: in a salt it's usually smaller, and in an alloy it also counts how the atoms share the space.", "Our own script averages the atoms' charges, and gives any maximum of the density on a bond between two like atoms of a non-metal or metalloid to those atoms.", "The values leave out spin–orbit coupling.", "The remaining notes are on the crystal's structure and ground state.", "Nearly all the compounds of Am from which the hull is built are copies of like elements' compounds, so a missing competing phase is likelier than usual.", "A partly filled 5f shell has several states in r²SCAN, and a calculation can end in one that is up to 0.1 eV per atom above the lowest, with another gap and another ranking of the magnetic orders. In our tests against measurement, r²SCAN bound trivalent americium too weakly, by about 0.8 eV for each Am atom, and tetravalent by 0.4. So it can make americium divalent where it really isn't.", "The ground state's moments on americium are the spins alone, without the orbital moments that spin–orbit coupling brings. In trivalent americium, the usual kind, the orbital moment cancels the spin, so americium may really have no moment.", "r²SCAN puts the filled 5f levels of americium too high and the empty ones too low, so the real gap may be much wider than r²SCAN's, as it was by 1.5 to 2 eV in our tests of three dioxides.", "With spin–orbit coupling a gap in r²SCAN+U is usually too narrow, so it needn't be nearer the real one than the gap without.", "r²SCAN+U can choose the wrong magnetic order, or give one to a crystal that really has none.", "With a U, an order of the d orbitals can distort a crystal far more than it really does."], "caution": "The crystal's structure or ground state is in some doubt; see the notes after the results.", "values": {"mean_charges_e": {"Mg": 1.75, "Am": 2.08, "V": 2.2, "O": -1.35}, "mean_basin_volumes_Å3": {"Mg": 4.3, "Am": 17.0, "V": 6.6, "O": 11.8}}, "structure": {"cell": {"a": 9.395, "b": 5.471, "c": 5.568, "beta": 125.91}, "sites": [["Mg", "2a", 0, 0, 0], ["Am", "4i", 0.2504, 0, 0.7678], ["V", "2d", 0, 0.5, 0.5], ["O", "4i", 0.2632, 0, 0.3546], ["O", "8j", 0.0544, 0.2539, 0.7992]], "relaxed_in": "r²SCAN+U (U = 1 eV on V)", "starting_structure": "a guess, made by putting other elements into another crystal's structure, with its cell estimated from like compounds, by learned potentials and a fit to DFT's volumes"}, "ground_state": {"method": "r²SCAN+U", "program": "our DFT code", "energy_above_hull_meV_per_atom": 35, "magnetic_order": "ferromagnetic", "kind_of_order_is_decided_in_this_method": false}, "notes_on_the_results": {"notes": ["The remaining notes are on the crystal's structure and ground state.", "The crystal's relaxation began in space group R-3 with 10 atoms in the primitive cell, and didn't keep that symmetry.", "The magnetic order is undecided, since the lowest states are too close to rank with confidence.", "The gap depends on the order: in r²SCAN+U and on the same k-points, another state, with opposed spins and no net moment, has a gap that is 0.30 eV wider."]}, "run_times": {"this_property": ["Our DFT code, r²SCAN+U single point with Bader charges (10 atoms, 392 k-points, spin-polarised): 40 s on 16 vCPUs (Intel Xeon)."]}}